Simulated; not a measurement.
{"formula": "Mg2AuGa", "space_group": "Fm-3m", "property": "orbital make-up of the electronic states", "method": {"name": "r²SCAN, with Löwdin's projections of the states", "program": "our DFT code", "known_error": "In our tests on 61 crystals, our DFT code and VASP agreed within 0.05 eV on a centre and 1 point on a share nine times in ten, but another choice of orbitals often changes a share by 10 to 60% of itself, and typically moves a centre by 0.1 eV, or by 0.3 for an early metal's d and 0.7 for a metal's p."}, "notes": ["Our DFT code projects the states on free atoms' orbitals, made orthogonal by Löwdin's method, and our own script averages over energy, so counts and shares are approximate.", "A shell's centre is the mean energy of the middle 80% of its filled states, over all its element's atoms, and its marks are the means around their 10% and 90% points. Its count includes its share of the bonds, so a formally empty shell has one too.", "Energies are from the Fermi level, and states are counted down to −12 eV, or −17 for Ga 4s and Ga 4p. A shell may have gaps between its marks, so its centre is a mean and needn't be a level. Weight in a distant band can pull a mark far out, and the centre too.", "Densities of states are of both spins, and are converged to about 5%, except beside narrow peaks and in dips. Those at the Fermi level are averaged over about 0.1 eV, so beside a steep edge they take in its tail.", "These states are calculated without spin–orbit coupling, which would split Au 5d."], "caution": "Some of these results are doubtful; see the notes after them.", "values": {"filled_shells": {"Au 5d": {"electrons_per_atom": 9.8, "centre_eV": -5.16, "lower_mark_eV": -5.8, "upper_mark_eV": -4.2}, "Ga 4s": {"electrons_per_atom": 1.7, "centre_eV": -6.37, "lower_mark_eV": -8.8, "upper_mark_eV": -1.9}, "Ga 4p": {"electrons_per_atom": 3.3, "centre_eV": -2.99, "lower_mark_eV": -6.2, "upper_mark_eV": -0.5}}, "states_at_the_fermi_level_per_eV_per_atom": 0.31, "mean_states_per_eV_per_atom_in_ranges_from_the_fermi_level": {"−1.5 to 0 eV": 0.31, "−0.3 to 0 eV": 0.31, "0 to 0.3 eV": 0.31, "0 to 1.5 eV": 0.3}, "shares_at_the_fermi_level_percent": {"Ga 4p": 48, "Ga 4s": 7, "Au 5d": 6, "the rest": 40}, "states_at_the_fermi_level_per_eV_per_atom_of_its_element": {"Au 5d": 0.07, "Ga 4s": 0.082, "Ga 4p": 0.59}}, "structure": {"cell": {"a": 6.59}, "sites": [["Mg", "8c", 0.25, 0.25, 0.25], ["Au", "4a", 0, 0, 0], ["Ga", "4b", 0.5, 0.5, 0.5]], "relaxed_in": "r²SCAN", "starting_structure": "a calculated one from the Alexandria database"}, "ground_state": {"method": "r²SCAN", "program": "our DFT code", "energy_above_hull_meV_per_atom": 49, "magnetic_order": "none"}, "notes_on_the_results": {"notes": ["Within 1.5 eV of the Fermi level the density of states, per eV and atom and averaged over about 0.1 eV, is highest (0.33) at +0.95 eV. Within 1.5 eV of the Fermi level it is lowest (0.22) at the upper end of that range.", "The rest of the states lies in shells that aren't named, such as most elements' outer s, or in no orbital, as between the atoms. At the Fermi level it is so large that the named shells are a poor description. Most metals' empty p shells aren't projected on, so their neighbours' counts and shares take in part of that weight.", "The remaining notes are on the crystal's structure and ground state.", "Another structure of this formula, one from Alexandria in space group P2_1/m, lies 43 meV per atom below the crystal."]}, "run_times": {"this_property": ["Our DFT code, r²SCAN single point with density of states (4 atoms, 9×9×9 k-mesh, 17×17×17 k-mesh for the density of states): 17 s on 4 vCPUs (Intel Xeon)."]}}